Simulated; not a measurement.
{"material": "Fd-3m TiW(100) [bcc (100)] on Fm-3m HoS(100)", "family": "joints between two conductors", "design": {"substrate": "HoS", "film": "TiW", "fit": 1}, "method": "One abrupt interface between two stoichiometric slabs in vacuum, at 0 K, with the film strained to the substrate. Indices are on the axes of each space group's standard setting. Each crystal was relaxed beforehand in r²SCAN+rVV10 in VASP. The learned potential PET-MAD ranked its faces and endings, and with D3 chose the arrangement, and but for magnetic metals and some other magnets set the film's thinning and inner displacements and each slab's far face, which DFT holds as they are. r²SCAN+rVV10 in our DFT code (PAW, 480 eV, dipole correction) relaxed up to 6 Å on each side of the interface, and the same atoms of each slab alone, for up to three pairs of endings. The values are those of the pair with the highest work of separation less the cost of its two cuts, which is the potential's less what the bare slabs gain in DFT.", "check_against_measurements": {"summary": "The works were compared with published values for 30 pairs. The 6 pairs of solid elements, whose values rest on estimated surface energies, were 0.27 J/m² off (root mean square), but the 24 of a metal on a carbide, nitride or boride, mostly measured as liquid drops and then raised by 28% (the median by which the solid metals' calculated surface energies exceed their liquids' measured surface tensions), were 1.3 J/m² too high on average, and their differences hardly beat predicting none (1.15 against 1.26 J/m²). The work functions of 41 faces, nearly all of elements, were 0.31 eV off, and 0.11 eV too low on average. Works between other compounds, and the distance, are unchecked. About a fifth of the library was added after this comparison: most of its magnets, ordered alloys and semimetals, every crystal of over 24 atoms, and those with Pr, Nd or a noble gas.", "properties": {"work of separation": {"bar": "missed, with an error in a change of 1.18 J/m², against a bar of 0.45 and 1.44 for predicting no change", "least_change_taken_as_resolved": "1.45 J/m²"}, "contact potential": {"bar": "missed, with an error in a change of 0.41 eV, against a bar of 0.30 and 0.82 for predicting no change", "least_change_taken_as_resolved": "0.45 eV"}}}, "warnings": ["The 4f electrons of Ho are held in the core, as for a trivalent atom, by pslibrary's PAW files with an added f projector that was set by agreement with VASP.", "TiW is a small ordered cell, which stands for a crystal whose mixed atoms are usually disordered.", "Nothing tests how far the two crystals would react in time, or whether this interface could be grown. Other faces, endings or oxygen contents can give very different values."], "caution": "Some of these results are doubtful; see the notes after them.", "substrate": {"formula": "HoS", "space_group": "Fm-3m", "lattice_lengths_A": [5.457, 5.457, 5.457], "face": "(100)", "cells_in_the_ending": 1, "outer_planes_before_relaxing": "HoS, HoS at 2.7 Å", "on_the_relaxed_bare_face": "each element's outermost atom lies at a depth of 0.0 Å for S and 0.3 Å for Ho", "bare_work_function_eV": 2.33}, "film": {"formula": "TiW", "space_group": "Fd-3m", "lattice_lengths_A": [6.341, 6.341, 6.341], "face": "(100)", "cells_in_the_ending": 1, "outer_planes_before_relaxing": "TiW, TiW at 1.6 Å", "on_the_relaxed_bare_face": "each element's outermost atom lies at a depth of 0.0 Å for Ti and 0.2 Å for W", "note": "The lattice lengths are the unstrained crystal's, and the bare levels the strained film's.", "bare_work_function_eV": 4.12}, "fit": "4 cells of TiW(100) on 5 of HoS(100), with [01-1] along [01-3], in 74.5 Å² and 114 atoms; the film is strained by −3.8% and −3.8% in the plane and +4.4% along its normal", "values": {"work_of_separation_J_per_m2": 1.91, "shortest_distance_across_A": 2.44, "contact_potential_eV": 1.79}, "standard_errors": {}, "definitions": {"work_of_separation_J_per_m2": "The energy to part the interface into two relaxed slabs, with the film still strained.", "shortest_distance_across_A": "The shortest distance between an atom of the substrate and one of the film.", "contact_potential_eV": "The film's work function less the substrate's, on the bare faces that join."}, "search": ["the learned potential PET-MAD, with D3's dispersion, relaxed 32 placings, and has a work of separation of 1.90 J/m² for this one", "HoS ends, before relaxing and in one cell of its face, in HoS, HoS at 2.7 Å", "TiW ends, before relaxing and in one cell of its face, in TiW, TiW at 1.6 Å", "TiW's indices are on its ordered cell's axes, and its (100) is the (100) face of its parent bcc", "the potential has no spin, and was given Y in place of Ho"], "other_endings": [], "bonding": "shortest distance across 2.44 Å (Ti–S, the film's atom first); contacts within 1.17 times their covalent radii and 0.7 Å of both atoms' shortest: Ti–S 5.4 per nm² at 2.44–2.57 Å, W–S 4.0 per nm² at 2.48–2.88 Å, W–Ho 6.7 per nm² at 2.95–3.29 Å, Ti–Ho 4.0 per nm² at 2.98–3.04 Å", "structure": {"cell_A": [[3.859, 7.718, 0.0], [-7.718, 3.859, 0.0], [0.0, 0.0, 38.4]], "symbols": "Ho S Ho S Ho S Ho S Ho S Ho S Ho S Ho S Ho S Ho S Ho S Ho S Ho S Ho S Ho S Ho S Ho S Ho S Ho S Ho S Ho S Ho S Ho S Ho S Ho S Ti W Ti W Ti W Ti W Ti W Ti W Ti W Ti W Ti W Ti W Ti W Ti W Ti W Ti W Ti W Ti W Ti W Ti W Ti W Ti W Ti W Ti W Ti W Ti W Ti W Ti W Ti W Ti W Ti W Ti W Ti W Ti W", "substrate_atoms": 50, "positions_from_the_learned_potential_A": [[-3.86, 3.86, 6.93], [-1.93, 5.79, 6.61], [-1.93, 5.79, 9.49], [-3.86, 3.86, 9.56], [-3.86, 3.86, 12.28], [-1.93, 5.79, 12.28], [-1.93, 5.79, 15.09], [-3.85, 3.87, 15.01], [-3.93, 3.81, 17.73], [-1.98, 5.8, 17.89], [-3.86, 7.72, 6.93], [-1.93, 9.65, 6.61], [-1.93, 9.65, 9.49], [-3.86, 7.72, 9.56], [-3.86, 7.72, 12.28], [-1.93, 9.65, 12.28], [-1.93, 9.65, 15.02], [-3.86, 7.72, 15.01], [-3.77, 7.77, 17.72], [-1.92, 9.65, 17.71], [-0.0, 0.0, 6.93], [-5.79, 5.79, 6.61], [-5.79, 5.79, 9.49], [-0.0, 0.0, 9.56], [0.0, 0.0, 12.28], [-5.79, 5.79, 12.28], [-5.78, 5.79, 15.09], [-0.0, 0.01, 15.01], [-3.81, 11.49, 17.75], [-5.73, 5.78, 17.89], [-0.0, 3.86, 6.93], [1.93, 5.79, 6.61], [1.93, 5.79, 9.49], [-0.0, 3.86, 9.56], [-0.0, 3.86, 12.28], [1.93, 5.79, 12.28], [1.94, 5.79, 15.1], [0.0, 3.86, 15.06], [0.01, 3.86, 17.84], [1.93, 5.84, 17.92], [-0.0, 7.72, 6.93], [-1.93, 1.93, 6.61], [-1.93, 1.93, 9.49], [-0.0, 7.72, 9.56], [-0.0, 7.72, 12.28], [-1.93, 1.93, 12.28], [-1.93, 1.93, 15.09], [0.01, 7.71, 15.02], [-0.03, 7.81, 17.76], [-1.91, 1.89, 17.91], [-2.88, 7.72, 31.79], [-3.84, 10.61, 31.52], [-1.92, 9.64, 30.08], [-4.81, 8.68, 30.07], [-3.85, 10.61, 28.44], [-2.88, 7.72, 28.42], [-4.81, 8.68, 26.78], [-1.92, 9.65, 26.78], [-2.89, 7.73, 25.13], [-3.83, 10.61, 25.13], [-1.92, 9.65, 23.37], [-4.79, 8.72, 23.49], [-3.83, 10.66, 21.65], [-2.92, 7.73, 21.69], [-5.16, 8.73, 20.17], [-1.92, 9.64, 20.18], [-4.81, 3.86, 31.79], [-5.77, 6.76, 31.52], [-3.85, 5.79, 30.08], [-6.74, 4.82, 30.07], [-5.78, 6.75, 28.44], [-4.81, 3.86, 28.42], [-6.74, 4.82, 26.78], [-3.85, 5.79, 26.78], [-4.81, 3.84, 25.13], [-5.76, 6.75, 25.15], [-3.85, 5.79, 23.47], [-6.71, 4.79, 23.49], [-5.7, 6.76, 22.0], [-4.77, 3.84, 21.68], [-6.64, 5.22, 20.17], [-3.84, 5.79, 20.16], [0.98, 5.79, 31.79], [0.02, 8.69, 31.52], [1.94, 7.72, 30.08], [-0.95, 6.75, 30.07], [0.01, 8.68, 28.44], [0.97, 5.79, 28.42], [-0.96, 6.75, 26.78], [1.94, 7.72, 26.78], [0.98, 5.81, 25.16], [-0.0, 8.68, 25.13], [1.94, 7.72, 23.46], [-0.99, 6.78, 23.49], [-0.01, 8.63, 21.65], [0.97, 5.85, 21.98], [-1.07, 6.35, 20.17], [1.94, 7.7, 20.19], [-0.95, 1.93, 31.79], [-1.91, 4.83, 31.52], [0.01, 3.86, 30.08], [-2.88, 2.89, 30.07], [-1.92, 4.82, 28.44], [-0.95, 1.93, 28.42], [-2.88, 2.89, 26.78], [0.01, 3.86, 26.78], [-0.96, 1.91, 25.16], [-1.94, 4.82, 25.15], [0.01, 3.86, 23.61], [-2.91, 2.85, 23.49], [-2.0, 4.81, 22.0], [-0.94, 1.86, 21.98], [-2.52, 2.84, 20.17], [0.01, 3.86, 20.72]], "relaxed_positions_A": [[-3.86, 3.86, 6.93], [-1.93, 5.79, 6.61], [-1.93, 5.79, 9.49], [-3.86, 3.86, 9.56], [-3.86, 3.86, 12.28], [-1.93, 5.79, 12.28], [-1.96, 5.76, 15.11], [-3.88, 3.82, 15.01], [-4.01, 3.85, 17.74], [-1.97, 5.77, 17.91], [-3.86, 7.72, 6.93], [-1.93, 9.65, 6.61], [-1.93, 9.65, 9.49], [-3.86, 7.72, 9.56], [-3.86, 7.72, 12.28], [-1.93, 9.65, 12.28], [-1.96, 9.61, 15.03], [-3.89, 7.68, 14.98], [-3.88, 7.61, 17.7], [-1.96, 9.56, 17.67], [-0.0, 0.0, 6.93], [-5.79, 5.79, 6.61], [-5.79, 5.79, 9.49], [-0.0, 0.0, 9.56], [0.0, 0.0, 12.28], [-5.79, 5.79, 12.28], [-5.81, 5.74, 15.01], [-0.04, -0.04, 15.01], [-3.89, 11.4, 17.82], [-5.94, 5.7, 17.62], [-0.0, 3.86, 6.93], [1.93, 5.79, 6.61], [1.93, 5.79, 9.49], [-0.0, 3.86, 9.56], [0.0, 3.86, 12.28], [1.93, 5.79, 12.28], [1.89, 5.75, 15.06], [-0.04, 3.82, 15.01], [-0.02, 3.84, 17.75], [1.92, 5.69, 17.73], [-0.0, 7.72, 6.93], [-1.93, 1.93, 6.61], [-1.93, 1.93, 9.49], [-0.0, 7.72, 9.56], [0.0, 7.72, 12.28], [-1.93, 1.93, 12.28], [-1.97, 1.89, 15.1], [-0.03, 7.67, 14.96], [-0.02, 7.74, 17.64], [-1.98, 1.88, 17.92], [-2.73, 7.8, 31.85], [-3.69, 10.7, 31.59], [-1.77, 9.73, 30.14], [-4.66, 8.77, 30.14], [-3.7, 10.7, 28.51], [-2.73, 7.8, 28.48], [-4.66, 8.77, 26.85], [-1.77, 9.73, 26.85], [-2.73, 7.83, 25.16], [-3.67, 10.69, 25.19], [-1.8, 9.74, 23.33], [-4.64, 8.83, 23.52], [-3.68, 10.81, 21.52], [-2.75, 7.86, 21.73], [-5.13, 8.92, 20.08], [-1.79, 9.69, 20.14], [-4.66, 3.94, 31.85], [-5.62, 6.84, 31.59], [-3.7, 5.87, 30.14], [-6.59, 4.91, 30.14], [-5.63, 6.84, 28.51], [-4.66, 3.95, 28.48], [-6.59, 4.91, 26.85], [-3.7, 5.88, 26.85], [-4.69, 3.92, 25.15], [-5.61, 6.84, 25.21], [-3.72, 5.88, 23.47], [-6.56, 4.89, 23.49], [-5.5, 6.9, 21.99], [-4.63, 3.89, 21.69], [-6.32, 5.42, 20.02], [-3.55, 5.83, 20.32], [1.13, 5.87, 31.85], [0.17, 8.77, 31.59], [2.09, 7.8, 30.14], [-0.8, 6.84, 30.14], [0.16, 8.77, 28.51], [1.13, 5.87, 28.48], [-0.8, 6.84, 26.85], [2.09, 7.8, 26.85], [1.13, 5.89, 25.19], [0.14, 8.78, 25.18], [2.13, 7.82, 23.48], [-0.82, 6.88, 23.55], [0.13, 8.71, 21.7], [1.13, 5.98, 22.03], [-0.85, 6.37, 20.15], [1.93, 7.98, 20.17], [-0.8, 2.01, 31.85], [-1.76, 4.91, 31.59], [0.16, 3.94, 30.14], [-2.73, 2.98, 30.14], [-1.77, 4.91, 28.51], [-0.8, 2.02, 28.48], [-2.73, 2.98, 26.85], [0.16, 3.95, 26.85], [-0.8, 2.0, 25.18], [-1.79, 4.91, 25.21], [0.18, 3.93, 23.62], [-2.77, 2.95, 23.53], [-1.82, 4.89, 22.06], [-0.79, 1.95, 21.99], [-2.35, 3.01, 20.14], [0.19, 3.91, 20.69]], "largest_force_eV_per_A": 0.039}, "notes_on_the_results": {"known_limit": "Where our DFT code holds a lanthanide's 4f shell in the core, it uses pslibrary's PAW files with an added f projector. That projector was set by agreement with VASP, so a repeat in VASP isn't wholly independent. "}, "run_times": ["structure search with the learned potential PET-MAD and D3 (114 atoms): 151 s on 16 vCPUs (AMD EPYC).", "r²SCAN+rVV10 relaxation of a slab in our DFT code, 3 runs (50 to 114 atoms): 46 to 803 s each on 16 vCPUs (AMD EPYC, Intel Xeon).", "r²SCAN+rVV10 single point of a slab in our DFT code, 3 runs (50 to 114 atoms): 44 to 377 s each on 16 vCPUs (AMD EPYC, Intel Xeon)."]}